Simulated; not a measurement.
{"material": "La(001) on VB(111) (CrB structure)", "family": "metal films on borides", "design": {"metal": "La(001)", "substrate": "VB(111)"}, "interface": "La(001) on VB(111) (CrB structure)", "metal_structure": "fcc", "model": "A clean film on a clean face, at 0 K. It is strained to a common cell with at least six of its atoms to a layer, and never to a smaller one or a multiple of that, even where the two lattices match, so it usually meets the face at many different sites. The work of adhesion is the work to part them, or twice the metal's surface energy if that is less. The contact angle follows from it by the Young–Dupré equation.", "method": "r²SCAN+rVV10 with PAW at 450 eV, in the DFT code. The learned potential PET-MAD searched for the face's reconstruction and the film's placing, and DFT relaxed the lowest that it found, with the ceramic's lower half held and the film's outer layers rigid. There is no dipole correction. Each material's crystal and surface energy, and an insulator's band edges, were calculated once beforehand, and aren't among this design's timed runs.", "check_against_measurements": {"summary": "The work of adhesion was compared with published wetting, mostly read at second hand (Samsonov 1973, Passerone 2006 and 2007, and others). Nearly all is of liquid drops, whose works were divided by 0.78, the median ratio of the liquids' measured tensions to the calculated surface energies. On 18 pairs, changes were 1.21 J/m² off, against 1.36 for predicting none. All 18 were calculated to wet fully, though 13 were measured at over 90°, perhaps on oxidised faces. Each value is then twice the metal's surface energy, whatever the substrate. With one disputed pair, Cu on TiB₂, the method is no better than predicting no change. The height is unchecked. Those pairs are all on TiB₂, ZrB₂ and HfB₂, so the other borides are unchecked, as are films of Sb, Bi and compounds.", "properties": {"work of adhesion": {"bar": "missed, with an error in a change of 1.21 J/m² where at most 0.45 was allowed, and 55% of signs right where 80% were needed", "least_change_taken_as_resolved": "1.3 J/m²"}}}, "caution": "Some of these results are doubtful; see the notes after them.", "work_of_adhesion_J_per_m2": 1.68, "work_to_part_J_per_m2": 2.97, "work_to_part_before_sides_relax_J_per_m2": 3.31, "work_to_part_by_PET_MAD_J_per_m2": 2.49, "given_back_as_sides_relax_J_per_m2": {"film": 0.28, "ceramic": 0.06}, "contact_angle_degrees": 0, "metal_surface_energy_J_per_m2": 0.84, "ceramic_surface_energy_mean_of_both_faces_J_per_m2": 3.82, "first_layer_above_highest_ceramic_atom_angstrom": 2.15, "first_layer_to_nearest_ceramic_atom": {"La–B": {"least_angstrom": 2.73, "mean_angstrom": 2.79, "film_atoms": 8, "film_atoms_near_the_least": 8, "near_means_within_angstrom": 0.35}, "La–V": {"least_angstrom": 2.73, "mean_angstrom": 3.01, "film_atoms": 8, "film_atoms_near_the_least": 5, "near_means_within_angstrom": 0.35}}, "in_the_top_angstrom_of_a_cell_of_the_bare_face": "2 B and 2 V", "area_angstrom2": 104.9, "film_principal_strains": [-0.0058, -0.036], "angle_as_laid_between_film_shortest_in_plane_bond_and_face_shortest_repeat_degrees": 8.2, "k_mesh": [5, 2, 1], "crystals": ["VB is indexed in Cmcm, with a = 3.025 Å, b = 7.993 Å, c = 2.954 Å, as DFT relaxed it. It started from the Crystallography Open Database's entry 2107291, which PET-MAD relaxed first."], "structure_relaxed_by_PET_MAD": {"cell_angstrom": [[-3.203, 4.091, 0.0], [-16.032, -12.272, 0.0], [0.0, 0.0, 30.49]], "elements": ["B", "B", "B", "B", "B", "B", "V", "V", "V", "V", "V", "V", "V", "V", "V", "V", "V", "V", "B", "B", "B", "B", "B", "B", "B", "B", "B", "B", "B", "B", "V", "V", "V", "V", "V", "V", "V", "V", "V", "V", "V", "V", "B", "B", "B", "B", "B", "B", "B", "B", "B", "B", "B", "B", "V", "V", "V", "V", "V", "V", "V", "V", "V", "V", "V", "V", "B", "B", "B", "B", "B", "B", "B", "B", "B", "B", "B", "B", "V", "V", "V", "V", "V", "V", "V", "V", "V", "V", "V", "V", "B", "B", "B", "B", "B", "B", "B", "B", "B", "B", "B", "B", "V", "V", "V", "V", "V", "V", "V", "V", "V", "V", "V", "V", "B", "B", "B", "B", "B", "B", "La", "La", "La", "La", "La", "La", "La", "La", "La", "La", "La", "La", "La", "La", "La", "La", "La", "La", "La", "La", "La", "La", "La", "La", "La", "La", "La", "La", "La", "La", "La", "La"], "positions_angstrom": [[-13.86, -4.562, 5.5], [-14.931, -8.653, 5.5], [-8.516, -0.472, 5.5], [-9.587, -4.562, 5.5], [-3.172, 3.619, 5.5], [-4.243, -0.472, 5.5], [-10.712, -6.495, 5.672], [-14.985, -6.495, 5.672], [-5.368, -2.404, 5.672], [-9.641, -2.404, 5.672], [-16.055, -10.585, 5.672], [-4.297, 1.686, 5.672], [-12.78, -8.119, 6.098], [-17.053, -8.119, 6.098], [-7.436, -4.029, 6.098], [-11.709, -4.029, 6.098], [-2.092, 0.062, 6.098], [-6.365, 0.062, 6.098], [-12.892, -5.905, 6.079], [-13.962, -9.995, 6.079], [-7.548, -1.814, 6.079], [-8.618, -5.905, 6.079], [-2.204, 2.276, 6.079], [-3.275, -1.814, 6.079], [-13.812, -6.721, 7.49], [-14.883, -10.811, 7.49], [-8.468, -2.63, 7.49], [-9.539, -6.721, 7.49], [-3.124, 1.46, 7.49], [-4.195, -2.63, 7.49], [-13.923, -4.514, 7.68], [-14.994, -8.605, 7.68], [-8.579, -0.424, 7.68], [-9.65, -4.514, 7.68], [-3.235, 3.667, 7.68], [-4.306, -0.424, 7.68], [-11.718, -6.159, 8.067], [-15.991, -6.159, 8.067], [-6.374, -2.068, 8.067], [-10.647, -2.068, 8.067], [-17.061, -10.249, 8.067], [-5.303, 2.022, 8.067], [-12.887, -8.035, 8.267], [-17.16, -8.035, 8.267], [-7.543, -3.944, 8.267], [-11.816, -3.944, 8.267], [-2.199, 0.146, 8.267], [-6.472, 0.146, 8.267], [-12.754, -4.767, 9.541], [-13.825, -8.857, 9.541], [-7.41, -0.676, 9.541], [-8.481, -4.767, 9.541], [-18.098, -8.857, 9.541], [-3.137, -0.676, 9.541], [-13.924, -6.646, 9.714], [-14.995, -10.736, 9.714], [-8.58, -2.555, 9.714], [-9.651, -6.646, 9.714], [-3.236, 1.535, 9.714], [-4.307, -2.555, 9.714], [-10.648, -4.197, 10.135], [-11.718, -8.283, 10.144], [-5.297, -0.11, 10.132], [-6.369, -4.2, 10.131], [-15.987, -8.289, 10.128], [-1.025, -0.111, 10.132], [-11.821, -6.078, 10.308], [-16.087, -6.078, 10.298], [-6.468, -1.992, 10.298], [-10.745, -1.99, 10.299], [-17.159, -10.174, 10.295], [-5.397, 2.097, 10.299], [-12.76, -6.892, 11.616], [-17.028, -6.9, 11.574], [-7.406, -2.811, 11.587], [-11.69, -2.805, 11.595], [-2.064, 1.276, 11.586], [-6.334, 1.277, 11.589], [-12.858, -4.684, 11.79], [-13.92, -8.774, 11.769], [-7.494, -0.602, 11.774], [-8.574, -4.687, 11.776], [-18.19, -8.784, 11.765], [-3.22, -0.604, 11.775], [-10.656, -6.329, 12.19], [-14.924, -6.324, 12.188], [-5.295, -2.245, 12.186], [-9.575, -2.242, 12.182], [-15.989, -10.42, 12.173], [-4.225, 1.848, 12.189], [-10.766, -4.115, 12.349], [-11.83, -8.208, 12.374], [-5.398, -0.042, 12.349], [-6.474, -4.129, 12.343], [-16.094, -8.222, 12.337], [-1.123, -0.042, 12.354], [-11.668, -4.924, 13.725], [-12.761, -9.043, 13.711], [-6.294, -0.87, 13.717], [-7.362, -4.95, 13.706], [-17.013, -9.055, 13.696], [-2.027, -0.871, 13.724], [-12.839, -6.83, 13.842], [-17.136, -6.845, 13.728], [-7.484, -2.729, 13.773], [-11.779, -2.708, 13.801], [-2.151, 1.349, 13.766], [-6.414, 1.354, 13.774], [-13.868, -4.378, 14.22], [-14.96, -8.419, 14.167], [-8.478, -0.298, 14.114], [-9.539, -4.389, 14.104], [-3.16, 3.829, 14.158], [-4.213, -0.291, 14.128], [-10.712, -6.24, 14.369], [-14.988, -6.256, 14.376], [-5.33, -2.202, 14.443], [-9.617, -2.195, 14.417], [-16.015, -10.347, 14.395], [-4.249, 1.899, 14.439], [-14.034, -6.605, 17.005], [-13.789, -2.927, 16.976], [-17.585, -9.287, 16.418], [-16.889, -5.597, 16.393], [-22.425, -12.701, 16.402], [-21.653, -8.953, 16.43], [-27.002, -16.314, 16.473], [-26.453, -12.548, 16.389], [-15.941, -4.671, 19.69], [-12.152, -4.968, 19.645], [-19.777, -7.479, 19.386], [-16.343, -8.212, 19.447], [-24.002, -10.597, 19.421], [-20.266, -11.04, 19.421], [-27.738, -13.587, 19.426], [-24.361, -14.187, 19.414], [-14.263, -6.53, 22.375], [-13.86, -2.95, 22.375], [-18.271, -9.598, 22.375], [-17.868, -6.018, 22.375], [-22.279, -12.665, 22.375], [-21.876, -9.086, 22.375], [-26.287, -15.733, 22.375], [-25.884, -12.154, 22.375], [-15.864, -4.484, 24.99], [-12.259, -4.996, 24.99], [-19.872, -7.552, 24.99], [-16.267, -8.063, 24.99], [-23.88, -10.62, 24.99], [-20.275, -11.131, 24.99], [-27.888, -13.688, 24.99], [-24.283, -14.199, 24.99]]}, "structure_relaxed_by_DFT": {"cell_angstrom": [[-3.203, 4.091, 0.0], [-16.032, -12.272, 0.0], [0.0, 0.0, 30.49]], "elements": ["B", "B", "B", "B", "B", "B", "V", "V", "V", "V", "V", "V", "V", "V", "V", "V", "V", "V", "B", "B", "B", "B", "B", "B", "B", "B", "B", "B", "B", "B", "V", "V", "V", "V", "V", "V", "V", "V", "V", "V", "V", "V", "B", "B", "B", "B", "B", "B", "B", "B", "B", "B", "B", "B", "V", "V", "V", "V", "V", "V", "V", "V", "V", "V", "V", "V", "B", "B", "B", "B", "B", "B", "B", "B", "B", "B", "B", "B", "V", "V", "V", "V", "V", "V", "V", "V", "V", "V", "V", "V", "B", "B", "B", "B", "B", "B", "B", "B", "B", "B", "B", "B", "V", "V", "V", "V", "V", "V", "V", "V", "V", "V", "V", "V", "B", "B", "B", "B", "B", "B", "La", "La", "La", "La", "La", "La", "La", "La", "La", "La", "La", "La", "La", "La", "La", "La", "La", "La", "La", "La", "La", "La", "La", "La", "La", "La", "La", "La", "La", "La", "La", "La"], "positions_angstrom": [[-13.86, -4.562, 5.5], [-14.931, -8.653, 5.5], [-8.516, -0.472, 5.5], [-9.587, -4.562, 5.5], [-3.172, 3.619, 5.5], [-4.243, -0.472, 5.5], [-10.712, -6.495, 5.672], [-14.985, -6.495, 5.672], [-5.368, -2.404, 5.672], [-9.641, -2.404, 5.672], [-16.055, -10.585, 5.672], [-4.297, 1.686, 5.672], [-12.78, -8.119, 6.098], [-17.053, -8.119, 6.098], [-7.436, -4.029, 6.098], [-11.709, -4.029, 6.098], [-2.092, 0.062, 6.098], [-6.365, 0.062, 6.098], [-12.892, -5.905, 6.079], [-13.962, -9.995, 6.079], [-7.548, -1.814, 6.079], [-8.618, -5.905, 6.079], [-2.204, 2.276, 6.079], [-3.275, -1.814, 6.079], [-13.812, -6.721, 7.49], [-14.883, -10.811, 7.49], [-8.468, -2.63, 7.49], [-9.539, -6.721, 7.49], [-3.124, 1.46, 7.49], [-4.195, -2.63, 7.49], [-13.923, -4.514, 7.68], [-14.994, -8.605, 7.68], [-8.579, -0.424, 7.68], [-9.65, -4.514, 7.68], [-3.235, 3.667, 7.68], [-4.306, -0.424, 7.68], [-11.718, -6.159, 8.067], [-15.991, -6.159, 8.067], [-6.374, -2.068, 8.067], [-10.647, -2.068, 8.067], [-17.061, -10.249, 8.067], [-5.303, 2.022, 8.067], [-12.887, -8.035, 8.267], [-17.16, -8.035, 8.267], [-7.543, -3.944, 8.267], [-11.816, -3.944, 8.267], [-2.199, 0.146, 8.267], [-6.472, 0.146, 8.267], [-12.754, -4.767, 9.541], [-13.825, -8.857, 9.541], [-7.41, -0.676, 9.541], [-8.481, -4.767, 9.541], [-18.098, -8.857, 9.541], [-3.137, -0.676, 9.541], [-13.924, -6.646, 9.714], [-14.995, -10.736, 9.714], [-8.58, -2.555, 9.714], [-9.651, -6.646, 9.714], [-3.236, 1.535, 9.714], [-4.307, -2.555, 9.714], [-10.646, -4.191, 10.128], [-11.717, -8.278, 10.138], [-5.297, -0.102, 10.126], [-6.368, -4.192, 10.124], [-15.987, -8.282, 10.118], [-1.025, -0.103, 10.12], [-11.82, -6.072, 10.311], [-16.085, -6.071, 10.297], [-6.467, -1.985, 10.303], [-10.747, -1.986, 10.303], [-17.158, -10.166, 10.29], [-5.399, 2.105, 10.299], [-12.761, -6.894, 11.604], [-17.024, -6.9, 11.563], [-7.402, -2.808, 11.584], [-11.688, -2.802, 11.592], [-2.06, 1.279, 11.566], [-6.328, 1.28, 11.582], [-12.858, -4.682, 11.789], [-13.921, -8.775, 11.765], [-7.492, -0.597, 11.782], [-8.57, -4.686, 11.78], [-18.194, -8.775, 11.755], [-3.224, -0.595, 11.772], [-10.661, -6.322, 12.178], [-14.925, -6.323, 12.17], [-5.292, -2.227, 12.173], [-9.577, -2.231, 12.166], [-15.99, -10.412, 12.148], [-4.222, 1.864, 12.163], [-10.765, -4.112, 12.346], [-11.832, -8.21, 12.368], [-5.388, -0.03, 12.352], [-6.467, -4.119, 12.343], [-16.091, -8.218, 12.322], [-1.122, -0.032, 12.334], [-11.676, -4.92, 13.754], [-12.772, -9.047, 13.728], [-6.287, -0.856, 13.739], [-7.352, -4.942, 13.734], [-17.03, -9.043, 13.692], [-2.036, -0.852, 13.717], [-12.847, -6.827, 13.802], [-17.133, -6.847, 13.701], [-7.472, -2.725, 13.769], [-11.769, -2.712, 13.796], [-2.146, 1.354, 13.717], [-6.399, 1.365, 13.754], [-13.854, -4.37, 14.199], [-14.966, -8.436, 14.161], [-8.444, -0.282, 14.104], [-9.525, -4.391, 14.076], [-3.165, 3.854, 14.158], [-4.192, -0.253, 14.154], [-10.716, -6.254, 14.375], [-14.975, -6.264, 14.379], [-5.302, -2.181, 14.411], [-9.597, -2.189, 14.389], [-16.021, -10.335, 14.358], [-4.221, 1.939, 14.382], [-13.94, -6.679, 16.905], [-13.718, -2.993, 16.972], [-17.691, -9.566, 16.388], [-17.017, -5.853, 16.35], [-22.439, -12.969, 16.484], [-21.654, -9.235, 16.461], [-26.84, -16.318, 16.458], [-26.376, -12.615, 16.44], [-15.829, -4.55, 19.753], [-12.246, -5.053, 19.724], [-19.828, -7.65, 19.56], [-16.19, -8.166, 19.64], [-23.856, -10.726, 19.655], [-20.27, -11.248, 19.552], [-27.824, -13.714, 19.655], [-24.212, -14.273, 19.701], [-14.222, -6.619, 22.121], [-13.82, -3.039, 22.121], [-18.23, -9.687, 22.121], [-17.828, -6.107, 22.121], [-22.238, -12.754, 22.121], [-21.836, -9.175, 22.121], [-26.246, -15.822, 22.121], [-25.844, -12.243, 22.121], [-15.824, -4.573, 24.736], [-12.218, -5.085, 24.736], [-19.832, -7.641, 24.736], [-16.226, -8.153, 24.736], [-23.84, -10.709, 24.736], [-20.234, -11.22, 24.736], [-27.848, -13.777, 24.736], [-24.242, -14.288, 24.736]]}, "work_of_adhesion_is_capped": "The calculated work to part is larger than the metal's own work of cohesion, so the work of adhesion is the latter. The work to part is the interface's, and a margin of under about 0.1 J/m² doesn't settle which would break first.", "notes_on_the_results": {"warnings": ["The first layer's atoms have moved sideways against one another by 0.5 Å in rms, so that layer has turned or rearranged under the rest of the film, and the results are for that structure. In PET-MAD this placing takes 2.49 J/m² to part, against a median of 2.49 for all 16."]}, "run_times": ["search of a film's placings with PET-MAD (152 atoms): 113 s on 16 vCPUs (AMD EPYC).", "r²SCAN+rVV10 relaxation of a slab, 5 runs (32 to 152 atoms): 81 to 917 s each on 16 vCPUs (AMD EPYC)."]}